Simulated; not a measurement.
{"material": "amorphous SiO₂/largely crystalline HfO₂ with an oxide layer of 75% Ge and 25% Ti", "family": "dipole layers between amorphous silica and largely crystalline hafnia", "design": {"dopant": "Ge", "codopant": "Ti", "share": 25}, "added_cations_1e14_per_cm2": {"Ge": 5.44, "Ti": 1.81}, "method": "Learned potentials made this structure. NEP89 quenched the two films, and PET-MAD relaxed them, and then, with every mass set to 25 u, melted the middle of the stack at 5000 K, held it at 3200 K for 4.5 ps, cooled it to 1400 K in 9 ps and then to 100 K, and relaxed it. r²SCAN at 500 eV (PAW, Γ point, dipole correction) then relaxed it for up to 12 steps, towards 0.12 eV/Å. Atoms tagged 0 stayed where the potentials put them, and those tagged 2 moved as one body. The undoped stacks' and crystalline oxides' values were calculated beforehand in the DFT code, with the same PAW files. A threshold shift is the vacuum step of a blank, which is the same stack with a layer of HfO₂, less this stack's.", "check_against_measurements": "This method missed its check: for six elements, differences between mean shifts were 0.32 V off, where 0.25 was allowed and predicting no change gives 0.44. That supports a large change's direction, and not its size. The other quantities are unchecked. No measured shift was compared for Ge. Measured with Ti alone, in other stacks: about +0.25 V for 1 nm of its oxide (Maeng et al., Applied Physics Letters 96, 082905, 2010).", "limits": "There is no silicon channel, gate metal or fixed charge, and the layer was put at the interface by hand. The potentials have no explicit long-range electrostatics. PET-MAD's energies favour large dipoles more than r²SCAN's do, so it probably exaggerates differences between layers. The slab's free faces can set its gap. The melt's height is fixed by an assumed volume for each oxide, which the added thickness mostly repeats.", "note": "This is one small glass. Its step scatters from glass to glass by 0.6 to 1.2 V, depending on the layer, so only the mean of many is a prediction. A state's shares are as the DFT code divides it among the atoms, and another division would give other shares.", "zero_of_the_shifts": "The blank only adds HfO₂ to HfO₂, which should shift nothing, yet its vacuum step lies 0.26 ± 0.05 V from that of the stack with no layer, for an unknown cause. So the zero of these shifts is unsure by about that much, and those from the blank were mostly more negative than the measured ones. This layer's mean shift is negative from the blank and positive from the stack with no layer, so the calculation doesn't show which way it moves a threshold.", "threshold_shift_of_all_cells_V": {"mean": -0.03, "standard_error": 0.064, "cells": 124, "mean_from_the_stack_with_no_layer": 0.237}, "r2SCAN": {"vacuum_step_hafnia_less_silica_eV": -1.728, "slab_gap_eV": 3.13, "highest_filled_state_shares": {"O": 0.95, "Si": 0.01, "Hf": 0.03, "Ge": 0.02, "Ti": 0.0}, "lowest_empty_state_shares": {"O": 0.2, "Si": 0.0, "Hf": 0.03, "Ge": 0.01, "Ti": 0.76}, "threshold_shift_V": 0.14, "largest_force_left_eV_per_angstrom": 0.115, "dopants": {"Ge": {"effective_coordination_number": 4.0, "oxygen_bond_angstrom": 1.756, "share_of_its_oxygens_on_Si": 0.38, "share_of_its_oxygens_on_Hf": 0.62}, "Ti": {"effective_coordination_number": 3.96, "oxygen_bond_angstrom": 1.864, "share_of_its_oxygens_on_Si": 0.0, "share_of_its_oxygens_on_Hf": 1.0}}, "Si_O_Si_bridges": 42, "oxygens_on_one_Si": 12, "O_O_bonds": 0}, "structure_from_the_learned_potentials": {"cell_angstrom": [10.5, 10.5, 29.0], "elements": "O Si O O Si O O O O O O O Si Si O O Si Si O O Si O O O O O O Si Si O Si Si O Si Si Si O Si O O O Si Si O O O O O Si Si O O Si Si O O O O O O Si O O O O Si O O O O Si O O O O Hf O O Hf O O O O O O O Hf O O O O O O Hf O O O O Hf O O O Hf Hf O O Hf Hf O O O O O O O O Hf O Hf O Hf Hf O Hf O Hf O Hf O Hf Hf O Hf O O Hf O Hf Hf O O Hf O Hf O Ge O Ti O O Ge O Ge O O Ge Ge O O O O O Ge O Ti O O O", "tags": "111010100010011100000100100111111011000101011111000100100001010010110010122222112211112221212122112212111122211111121222122221212111212122211211111111111111111111111111", "positions_angstrom": [[2.129, 5.016, 10.002], [8.744, 1.002, 11.154], [8.772, 1.917, 12.476], [10.174, 3.996, 5.279], [5.106, 2.68, 11.155], [6.128, 1.006, 5.756], [5.48, 1.46, 10.151], [4.032, 7.667, 8.38], [0.287, 7.834, 7.594], [8.171, 8.088, 7.944], [2.409, 0.399, 12.36], [9.475, 1.37, 5.67], [5.433, 10.312, 6.651], [3.021, 3.832, 9.444], [8.506, 7.332, 12.048], [7.904, 1.829, 15.075], [9.619, 8.668, 8.344], [2.504, 10.096, 6.912], [2.319, 4.42, 5.657], [2.261, 8.677, 6.11], [0.765, 8.012, 6.05], [6.033, 8.107, 12.065], [1.303, 0.606, 6.539], [10.314, 9.224, 5.439], [7.453, 8.155, 17.882], [5.412, 8.695, 6.333], [7.575, 3.194, 5.58], [1.67, 6.324, 10.718], [3.615, 9.8, 12.31], [2.032, 2.523, 9.557], [6.992, 6.881, 11.661], [8.85, 2.559, 13.955], [10.207, 3.802, 9.799], [4.936, 7.294, 7.076], [6.64, 4.144, 13.196], [0.63, 2.607, 10.444], [6.409, 2.52, 7.883], [6.594, 1.3, 8.944], [6.242, 6.45, 7.523], [10.294, 1.202, 10.595], [8.523, 5.543, 8.502], [9.897, 7.727, 11.338], [10.264, 0.127, 6.323], [7.983, 1.314, 9.739], [1.17, 2.965, 11.968], [1.939, 7.633, 9.825], [6.914, 6.754, 10.043], [3.108, 8.737, 13.496], [9.132, 2.937, 5.987], [0.816, 5.0, 5.911], [6.099, 10.469, 8.134], [9.719, 8.621, 9.973], [6.217, 2.586, 6.258], [9.75, 4.507, 8.376], [2.43, 6.438, 12.136], [9.269, 3.171, 7.591], [0.504, 5.069, 7.509], [4.152, 6.164, 6.199], [0.719, 6.55, 5.346], [3.726, 9.184, 10.794], [3.755, 4.588, 6.43], [4.045, 2.46, 12.339], [2.544, 9.824, 8.504], [3.454, 4.271, 7.994], [0.06, 6.312, 10.891], [7.463, 6.754, 8.516], [4.417, 3.802, 10.229], [8.173, 4.032, 13.754], [3.888, 0.28, 6.51], [4.923, 3.544, 5.931], [3.134, 8.601, 9.393], [9.679, 10.195, 7.786], [1.281, 3.892, 19.601], [2.735, 2.6, 21.701], [0.009, 2.592, 21.896], [4.139, 7.842, 22.192], [2.767, 0.843, 23.652], [8.019, 0.844, 23.653], [1.075, 2.725, 16.071], [3.427, 4.625, 15.619], [0.003, 6.088, 21.9], [8.013, 4.343, 23.667], [10.42, 9.601, 18.513], [9.736, 9.971, 15.657], [9.964, 2.207, 17.459], [5.065, 10.428, 12.748], [9.386, 4.339, 22.192], [2.763, 4.34, 23.662], [0.328, 0.837, 23.711], [7.072, 9.267, 14.416], [2.726, 6.086, 21.704], [2.805, 9.703, 18.643], [7.976, 6.086, 21.706], [6.033, 3.967, 18.781], [7.986, 2.602, 21.706], [0.01, 9.587, 21.893], [0.521, 4.563, 16.359], [4.773, 7.956, 19.904], [1.477, 2.591, 23.284], [8.016, 7.84, 23.657], [1.691, 0.545, 16.518], [5.574, 7.846, 23.721], [3.406, 9.659, 16.598], [7.881, 1.911, 17.024], [1.33, 7.912, 20.139], [1.518, 8.45, 16.566], [4.139, 4.343, 22.191], [6.728, 2.594, 23.288], [5.255, 9.591, 21.9], [6.501, 10.354, 19.697], [9.188, 0.853, 20.087], [7.844, 2.987, 18.785], [10.171, 6.256, 18.526], [4.366, 3.9, 19.893], [4.294, 0.688, 15.766], [0.324, 7.84, 23.716], [8.124, 8.919, 16.014], [5.579, 0.843, 23.714], [9.391, 7.838, 22.189], [5.572, 4.343, 23.72], [8.31, 9.66, 19.376], [4.145, 0.845, 22.188], [2.764, 7.839, 23.659], [6.723, 6.092, 23.292], [5.26, 2.595, 21.899], [9.986, 2.603, 19.444], [5.252, 6.094, 21.905], [1.351, 5.986, 19.639], [2.733, 9.59, 21.703], [5.659, 7.411, 18.191], [0.411, 6.517, 16.384], [2.518, 2.444, 14.536], [1.476, 9.587, 23.284], [5.065, 5.471, 17.712], [7.985, 9.59, 21.704], [2.804, 2.516, 19.411], [0.322, 4.338, 23.718], [9.396, 0.839, 22.186], [6.726, 9.591, 23.286], [4.064, 0.978, 20.075], [5.89, 2.791, 17.144], [1.472, 6.087, 23.288], [5.107, 9.439, 17.748], [4.37, 2.727, 15.638], [7.949, 10.17, 11.741], [2.422, 2.088, 12.814], [1.335, 6.7, 14.648], [4.834, 9.87, 19.541], [1.217, 1.225, 19.697], [9.356, 4.531, 20.136], [0.476, 9.848, 16.832], [5.623, 3.632, 14.352], [1.769, 7.598, 13.265], [4.217, 7.518, 16.54], [9.159, 7.25, 15.936], [8.675, 6.107, 19.603], [3.605, 5.852, 16.742], [2.926, 2.701, 17.414], [0.406, 8.405, 12.435], [8.888, 7.796, 20.124], [2.266, 6.113, 17.887], [6.45, 3.196, 11.872], [6.615, 9.586, 12.763], [7.052, 5.787, 19.034], [1.457, 9.693, 19.795], [7.922, 0.035, 17.478], [6.498, 5.645, 12.573], [10.334, 2.497, 14.557]]}, "structure_after_r2SCAN": {"cell_angstrom": [10.5, 10.5, 29.0], "elements": "O Si O O Si O O O O O O O Si Si O O Si Si O O Si O O O O O O Si Si O Si Si O Si Si Si O Si O O O Si Si O O O O O Si Si O O Si Si O O O O O O Si O O O O Si O O O O Si O O O O Hf O O Hf O O O O O O O Hf O O O O O O Hf O O O O Hf O O O Hf Hf O O Hf Hf O O O O O O O O Hf O Hf O Hf Hf O Hf O Hf O Hf O Hf Hf O Hf O O Hf O Hf Hf O O Hf O Hf O Ge O Ti O O Ge O Ge O O Ge Ge O O O O O Ge O Ti O O O", "tags": "111010100010011100000100100111111011000101011111000100100001010010110010122222112211112221212122112212111122211111121222122221212111212122211211111111111111111111111111", "positions_angstrom": [[2.168, 5.042, 10.05], [8.832, 1.131, 11.068], [8.868, 2.169, 12.298], [10.174, 3.996, 5.279], [5.19, 2.805, 11.117], [6.128, 1.006, 5.756], [5.533, 1.523, 10.179], [4.032, 7.667, 8.38], [0.287, 7.834, 7.594], [8.171, 8.088, 7.944], [2.487, 0.613, 12.282], [9.475, 1.37, 5.67], [5.433, 10.312, 6.651], [3.051, 3.874, 9.446], [8.543, 7.474, 12.049], [8.007, 2.249, 14.87], [9.619, 8.668, 8.344], [2.504, 10.096, 6.912], [2.319, 4.42, 5.657], [2.261, 8.677, 6.11], [0.765, 8.012, 6.05], [6.104, 8.361, 11.933], [1.303, 0.606, 6.539], [10.314, 9.224, 5.439], [7.518, 8.722, 17.668], [5.412, 8.695, 6.333], [7.575, 3.194, 5.58], [1.718, 6.361, 10.754], [3.686, 10.01, 12.19], [2.086, 2.552, 9.529], [7.027, 7.092, 11.612], [8.959, 2.915, 13.722], [10.23, 3.84, 9.792], [4.936, 7.294, 7.076], [6.719, 4.411, 13.032], [0.685, 2.659, 10.396], [6.409, 2.52, 7.883], [6.594, 1.3, 8.944], [6.242, 6.45, 7.523], [10.378, 1.24, 10.517], [8.523, 5.543, 8.502], [9.963, 7.796, 11.359], [10.264, 0.127, 6.323], [8.021, 1.343, 9.671], [1.217, 3.086, 11.89], [1.96, 7.657, 9.842], [6.934, 6.844, 10.026], [3.229, 8.97, 13.394], [9.132, 2.937, 5.987], [0.816, 5.0, 5.911], [6.099, 10.469, 8.134], [9.762, 8.636, 9.969], [6.217, 2.586, 6.258], [9.75, 4.507, 8.376], [2.529, 6.54, 12.139], [9.269, 3.171, 7.591], [0.504, 5.069, 7.509], [4.152, 6.164, 6.199], [0.719, 6.55, 5.346], [3.756, 9.289, 10.732], [3.755, 4.588, 6.43], [4.157, 2.652, 12.339], [2.544, 9.824, 8.504], [3.454, 4.271, 7.994], [0.116, 6.354, 10.987], [7.463, 6.754, 8.516], [4.475, 3.878, 10.172], [8.29, 4.378, 13.464], [3.888, 0.28, 6.51], [4.923, 3.544, 5.931], [3.147, 8.618, 9.38], [9.679, 10.195, 7.786], [1.345, 4.54, 19.353], [2.833, 3.271, 21.422], [0.107, 3.263, 21.617], [4.237, 8.513, 21.912], [2.865, 1.514, 23.373], [8.116, 1.515, 23.374], [1.122, 3.224, 15.879], [3.577, 5.102, 15.375], [0.101, 6.76, 21.621], [8.111, 5.014, 23.388], [10.488, 10.226, 18.253], [9.795, 10.46, 15.359], [10.014, 2.709, 17.217], [5.123, 10.672, 12.588], [9.484, 5.01, 21.913], [2.861, 5.012, 23.383], [0.426, 1.508, 23.432], [7.014, 9.574, 14.321], [2.824, 6.757, 21.425], [2.881, 10.318, 18.373], [8.074, 6.758, 21.427], [6.1, 4.588, 18.498], [8.083, 3.274, 21.427], [0.107, 10.258, 21.614], [0.553, 5.049, 16.267], [4.854, 8.591, 19.656], [1.574, 3.262, 23.005], [8.113, 8.511, 23.378], [1.744, 1.074, 16.238], [5.672, 8.518, 23.442], [3.448, 10.143, 16.341], [7.917, 2.454, 16.793], [1.414, 8.564, 19.903], [1.549, 8.976, 16.348], [4.237, 5.014, 21.912], [6.825, 3.266, 23.009], [5.353, 10.262, 21.621], [6.576, 11.037, 19.402], [9.257, 1.514, 19.811], [7.956, 3.669, 18.47], [10.281, 6.914, 18.329], [4.438, 4.562, 19.627], [4.353, 1.144, 15.503], [0.422, 8.511, 23.437], [8.214, 9.4, 15.817], [5.677, 1.514, 23.435], [9.489, 8.509, 21.91], [5.67, 5.014, 23.441], [8.39, 10.308, 19.125], [4.242, 1.516, 21.909], [2.861, 8.511, 23.38], [6.821, 6.763, 23.013], [5.358, 3.266, 21.62], [10.034, 3.265, 19.155], [5.35, 6.766, 21.626], [1.49, 6.635, 19.419], [2.831, 10.261, 21.424], [5.708, 7.994, 17.939], [0.465, 7.007, 16.265], [2.571, 2.898, 14.381], [1.573, 10.258, 23.005], [5.154, 6.056, 17.404], [8.083, 10.261, 21.425], [2.866, 3.16, 19.173], [0.419, 5.01, 23.439], [9.494, 1.51, 21.907], [6.823, 10.263, 23.007], [4.144, 1.62, 19.794], [5.925, 3.28, 16.972], [1.569, 6.758, 23.009], [5.174, 9.998, 17.49], [4.42, 3.168, 15.451], [8.089, 10.334, 11.752], [2.51, 2.301, 12.74], [1.693, 7.002, 14.702], [4.92, 10.51, 19.257], [1.298, 1.856, 19.457], [9.418, 5.184, 19.87], [0.523, 10.393, 16.548], [5.77, 3.933, 14.231], [1.937, 7.786, 13.205], [4.281, 8.084, 16.269], [9.248, 7.732, 15.712], [8.739, 6.76, 19.358], [3.665, 6.416, 16.409], [2.97, 3.234, 17.184], [0.483, 8.492, 12.442], [8.966, 8.452, 19.86], [2.396, 6.678, 17.663], [6.534, 3.409, 11.752], [6.657, 9.831, 12.648], [7.112, 6.409, 18.8], [1.521, 10.345, 19.506], [8.031, 0.585, 17.226], [6.426, 5.902, 12.498], [10.423, 2.952, 14.35]]}, "run_times": ["melt and quench of 2 cells with the learned potential PET-MAD, 64 runs (168 atoms): 2,478 to 6,967 s each on 4 vCPUs (AMD EPYC, Intel Xeon).", "r²SCAN relaxation, 127 runs (168 atoms): 91 to 1,007 s each on 16 vCPUs (AMD EPYC, Intel Xeon).", "HSE06 single point, 4 runs (168 atoms): 656 to 1,028 s each on 16 vCPUs (AMD EPYC, Intel Xeon)."]}